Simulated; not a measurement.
{"formula": "Rb2IrCl2F4", "space_group": "C2/m", "property": "refractive index and optical absorption", "method": {"name": "r²SCAN by independent particles, moved to HSE06's gap, without excitons, local fields, phonons or spin–orbit coupling", "program": "dft", "known_error": "We have no test on magnets, and in our tests on 54 other crystals with direct gaps over 1.2 eV, it missed the refractive index measured below the gap by 3% on average."}, "notes": ["Spin–orbit coupling, which is left out, may change the gap and this spectrum.", "The onsets share the error of HSE06's gap. In our one test on a magnet of a 4d or 5d metal HSE06's gap was about 2 eV wider than the measured one, and in 44 magnetic insulators of 3d metals it missed by 0.7 eV on average.", "The remaining notes are on the crystal's structure and ground state.", "With spin–orbit coupling a gap in r²SCAN is usually too narrow, so it needn't be nearer the real one than the gap without.", "The magnetic orders were compared without spin–orbit coupling, which is strong on Ir, and can change which is lowest.", "r²SCAN can choose the wrong magnetic order, or give one to a crystal that really has none."], "caution": "Some of these results are doubtful; see the notes after them.", "values": {"refractive_index_at_long_wavelengths": 1.67, "electronic_permittivity": 2.79, "refractive_index_at_589_nm": 1.72, "refractive_index_at_589_nm_by_polarisation": {"along b": 1.65, "at 42° from c": 1.71, "at 39° from a": 1.81}, "birefringence_at_long_wavelengths": 0.132, "birefringence_at_589_nm": 0.155, "abbe_number": null, "onset_of_direct_absorption_at_1_per_μm_eV": 2.29, "onset_above_band_gap_eV": 0.06, "onset_of_direct_absorption_at_10_per_μm_eV": 5.63, "direct_absorption_at_589_nm_per_μm": 0, "efficiency_of_an_ideal_solar_cell_0.5_μm_thick_by_direct_absorption_percent": 5.9}, "structure": {"cell": {"a": 11.791, "b": 6.257, "c": 5.117, "beta": 92.41}, "sites": [["Rb", "4i", 0.3604, 0, 0.3235], ["Ir", "2a", 0, 0, 0], ["Cl", "4i", 0.1779, 0, 0.8128], ["F", "8j", 0.0545, 0.2255, 0.2322]], "relaxed_in": "r²SCAN", "starting_structure": "a calculated one from the Alexandria database"}, "ground_state": {"method": "r²SCAN", "program": "dft", "energy_above_hull_meV_per_atom": 32, "magnetic_order": "antiferromagnetic", "kind_of_order_is_decided_in_this_method": false}, "notes_on_the_results": {"notes": ["Every transition is moved up by 1.45 eV, which makes the least direct gap 2.22 eV, as in HSE06. That is also its band gap.", "The transition across r²SCAN's least direct gap is forbidden or nearly so: its Kane energy 2|p|²/m is under 0.01 eV. No transition at that point up to 3.0 eV higher has a mean Kane energy of 1 eV.", "Some polarisation reaches 1 per μm at 2.24 eV, and each has done so by 4.24 eV. But they don't all reach it at once until 4.53 eV.", "Up to 9 eV, the mean ε₂, smoothed by 0.1 eV, has 6 peaks, of which the lowest in energy and the most prominent are 0.32 at 2.4 eV, 1.9 at 6.0 eV, 4.9 at 6.7 eV and 4.6 at 7.0 eV.", "The mean index doesn't rise from 656 nm to 486, where it is 1.70 and 1.66, so it has no Abbe number.", "Sunlight (AM1.5G) offers 10.2 mA/cm² above the band gap of 2.22 eV, of which a film 500 nm thick on a mirror, with no reflection at its front, absorbs 3.4. With only the radiative loss of a perfect absorber with that gap, a film's efficiency would be 5.9%. That is as uncertain as the absorption near the edge.", "The shift exceeds the gap that it corrects, so the strength of the absorption near the edge is uncertain. Where that absorption is strong, the index is uncertain too, even at long wavelengths. In a magnet one shift for all transitions is crude, and those within an ion's own shell, which colour many such crystals, are missing. If p, d or f levels of Ir form a band edge, spin–orbit coupling mixes them, which can brighten a weak or forbidden transition, though not one that parity forbids, and can shrink the spread between polarisations.", "The remaining notes are on the crystal's structure and ground state.", "The magnetic order is undecided, since the lowest states are too close to rank with confidence.", "The gap depends on the order: in r²SCAN and on the same k-points, another state, with a net moment of 1.0 μB per formula unit, has a gap that is 0.10 eV narrower.", "Without a U, the gap in r²SCAN of a compound with moments on an open d shell can be several times too narrow."]}, "run_times": {"this_property": ["HSE06 single point with band energies (18 atoms, 24 k-points, bands at 4 k-points, spin-polarised): 71 s on 16 vCPUs (Intel Xeon).", "r²SCAN single point with independent-particle optics (18 atoms, 128 k-points, 64-point k-mesh for the optics, 159 bands, k·p interpolation between the k-points, spin-polarised): 83 s on 16 vCPUs (Intel Xeon).", "r²SCAN single point with independent-particle optics (18 atoms, 128 k-points, 1 k-point for the optics, 36 empty bands, spin-polarised): 72 s on 16 vCPUs (Intel Xeon).", "Together these used 60 vCPU-minutes."]}}